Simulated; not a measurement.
{"formula": "CuGa3As2Te2", "space_group": "P-4m2", "property": "point defect", "of": {"defect": "As on Te's site"}, "method": {"name": "HSE06 supercell at one k-point, with the atoms held where r²SCAN+rVV10 left them after a search in PBEsol, and corrected for its size", "program": "VASP 6.6.1, with our DFT code for the band gap and the permittivities, our DFT code for the step to the valence-band top, and pydefect 0.10.1 for the correction", "known_error": "This sort of defect wasn't checked systematically, but donors' levels deeper than 0.1 eV were 0.3 eV from measured ones on average, and anion vacancies' 0.5 eV. Any check of this hybrid's levels against measurement, here or in the notes, used r²SCAN's step from the supercell's highest filled level to the valence-band top. None was repeated with the hybrid's own step, which is used here. That step is calculated in our DFT code, and is taken to be the same in VASP."}, "notes": ["Charges from +1 to −1 were calculated, in a supercell of 64 atoms whose images lie 11.6 Å apart. There, at one mean-value k-point, away from Γ, VASP relaxed eight defect structures with PBEsol, and then, with r²SCAN+rVV10, the best at each charge that the defect held. A relaxation stops, often at its first step in the second functional, once it is predicted to gain under 4 meV more in the first or 8 meV in the second, and that gain is counted. One that runs out of steps may have up to 50 meV left. The size correction (after Kumagai and Oba) uses a static permittivity of 12.3 to 12.5 by axis, from our DFT code's perturbation theory with r²SCAN. That functional gives this crystal a direct gap of only 0.42 eV, so the permittivity is a rough one, from a coarse k-mesh that avoids the points of high symmetry.", "Only the nearest neighbours are listed, so longer bonds may be left out.", "The remaining notes are on the crystal's structure and ground state.", "r²SCAN+rVV10 puts Cu's and Ag's filled d levels too high, so such a compound's gap is typically 0.6 to 1.1 eV too narrow, and can close.", "With spin–orbit coupling a gap in r²SCAN+rVV10 is usually too narrow, so it needn't be nearer the real one than the gap without."], "caution": "Some of these results are doubtful; see the notes after them.", "structure": {"cell": {"a": 4.098, "c": 11.733}, "sites": [["Cu", "1a", 0, 0, 0], ["Ga", "1d", 0, 0, 0.5], ["Ga", "2f", 0.5, 0.5, 0.2653], ["As", "2g", 0, 0.5, 0.3822], ["Te", "2g", 0, 0.5, 0.8742]], "relaxed_in": "r²SCAN+rVV10", "starting_structure": "a calculated one, made by putting other elements into a structure from the Materials Project or the Crystallography Open Database and relaxing it with the learned potential PET-OMat"}, "values": {"host_band_gap_eV": 0.93, "stable_charges": [0, -1], "transition_levels": [{"charges": "0/-1", "above_valence_band_eV": null, "below_conduction_band_eV": null}]}, "ground_state": {"method": "r²SCAN+rVV10", "program": "our DFT code", "energy_above_hull_meV_per_atom": 16, "magnetic_order": "none"}, "notes_on_the_results": {"notes": ["VASP then ran HSE06 on two of the defect's structures and on the perfect cell, with the atoms held. Those are the states that were stable in r²SCAN or might become so, and the hybrid hasn't tested any other charge. The valence-band top is the perfect cell's highest level, moved by HSE06's own step from its k-point to the true top, and the gap of 0.9 eV is HSE06's by our DFT code. These values leave out spin–orbit coupling, which narrows the ground state's gap by 0.12 eV. The step from the perfect cell's highest filled level to the valence-band top is 0.16 eV, by two HSE06 runs in our DFT code on r²SCAN+rVV10's structures: the perfect supercell at its one k-point, and the crystal's own cell on a k-mesh. Having only one k-point shifts that level, usually downwards through the exact exchange, and counting the step from it cancels that error.", "A carrier is widely spread in the hybrid. In so small a cell its exchange with itself and the size correction then make its level too deep, so that isn't settled. In our tests such acceptors came out 0.15 to 0.35 eV deeper than measured.", "As the Fermi level rises through the gap, the defect's charge goes from 0 to −1. (0/−1) isn't settled, and came out 0.33 eV above the valence-band top and 0.60 eV below the conduction-band bottom. No positive state was found to be stable in the gap.", "Counting from the valence-band top, the study from r²SCAN+rVV10's energies, in the same gap, has (0/−1) shallow, about 0.035 eV from the valence-band top by a hydrogen-like model.", "At a charge of −1, it has 2 Cu at 2.34 Å and 2 Ga at 2.41 Å, where Te had 2 Cu at 2.53 Å and 2 Ga at 2.62 Å. At a charge of 0, with one unpaired electron and 69% of the atoms' spin on one As, two Cu and two Te, it has 2 Cu at 2.35 Å and 2 Ga at 2.42 Å, where Te had 2 Cu at 2.53 Å and 2 Ga at 2.62 Å.", "At a charge of 0 a carrier has a wide orbital, which in so small a cell gains up to 0.08 eV too much by exchange with itself, so it may be bound that much less."]}, "run_times": {"this_property": ["Our DFT code, r²SCAN single point, 2 runs (8 atoms): 11 s (50 k-points) and 14 s (196 k-points) on 4 vCPUs (AMD EPYC).", "Our DFT code, r²SCAN single point with band energies, 3 runs (8 atoms): from 11 s (147 k-points, bands at 4 k-points) to 30 s (128 k-points, bands at 85 k-points) on 4 vCPUs (AMD EPYC), summing to 54 s.", "Our DFT code, HSE06 single point with band energies (8 atoms, 147 k-points, bands at 3 k-points): 2.0 min on 16 vCPUs (AMD EPYC).", "Our DFT code, HSE06 single point (8 atoms, 147 k-points): 60 s on 16 vCPUs (AMD EPYC).", "Our DFT code, r²SCAN DFPT permittivity and Born charges with their ground state (8 atoms, 50 k-points): 6.3 min on 4 vCPUs (AMD EPYC).", "Our DFT code, r²SCAN DFPT Γ-point phonons with their ground state (8 atoms, 50 k-points): 22 min on 4 vCPUs (AMD EPYC).", "pydefect, finite-size charge corrections, 8 runs: 2 to 3 s each on 4 vCPUs (AMD EPYC), summing to 19 s.", "Our DFT code, HSE06 single point of the perfect supercell for the step to the valence-band top (64 atoms, 1 k-point): 2.2 min on 16 vCPUs (Intel Xeon).", "Our DFT code, HSE06 single point with band edges for the step to the valence-band top (8 atoms, 108 k-points): 46 s on 16 vCPUs (Intel Xeon).", "Its runs, timed or not, include those on the perfect crystal, and the semilocal search for the defect's structures."]}}